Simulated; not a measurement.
{"formula": "CaY3Zn4", "space_group": "P4/mmm", "property": "orbital make-up of the electronic states", "method": {"name": "r²SCAN, with Löwdin's projections of the states", "program": "our DFT code", "known_error": "In our tests on 61 crystals, our DFT code and VASP agreed within 0.05 eV on a centre and 1 point on a share nine times in ten, but another choice of orbitals often changes a share by 10 to 60% of itself, and typically moves a centre by 0.1 eV, or by 0.3 for an early metal's d and 0.7 for a metal's p."}, "notes": ["Our DFT code projects the states on free atoms' orbitals, made orthogonal by Löwdin's method, and our own script averages over energy, so counts and shares are approximate.", "A shell's centre is the mean energy of the middle 80% of its filled states, over all its element's atoms, and its marks are the means around their 10% and 90% points. Its count includes its share of the bonds, so a formally empty shell has one too.", "In our tests against measurement (in arXiv:1505.05245 and arXiv:2007.11150), r²SCAN put the d states of Zn and Cd 1.6 to 3.2 eV too high.", "Energies are from the Fermi level, and states are counted down to −17 eV. A shell may have gaps between its marks, so its centre is a mean and needn't be a level. Weight in a distant band can pull a mark far out, and the centre too.", "Densities of states are of both spins, and are converged to about 5%, except beside narrow peaks and in dips. Those at the Fermi level are averaged over about 0.1 eV, so beside a steep edge they take in its tail.", "The rest of the states lies in shells that aren't named, such as most elements' outer s, or in no orbital, as between the atoms. Most metals' empty p shells aren't projected on, so their neighbours' counts and shares take in part of that weight.", "The empty d shell of Ca is projected on for the shares, and not for the counts.", "The d shells of Ca and Y are wide enough to take in part of the neighbours' states, so their weight in the filled states and at the Fermi level can be too high."], "structure": {"cell": {"a": 5.061, "c": 7.163}, "sites": [["Ca", "1a", 0, 0, 0], ["Y", "1b", 0, 0, 0.5], ["Y", "1c", 0.5, 0.5, 0], ["Y", "1d", 0.5, 0.5, 0.5], ["Zn", "4i", 0, 0.5, 0.2571]], "relaxed_in": "r²SCAN", "starting_structure": "a calculated one from the Alexandria database"}, "values": {"filled_shells": {"Y 4d": {"electrons_per_atom": 2.6, "centre_eV": -1.72, "lower_mark_eV": -4.6, "upper_mark_eV": -0.3}, "Zn 3d": {"electrons_per_atom": 10.0, "centre_eV": -7.21, "lower_mark_eV": -7.3, "upper_mark_eV": -7.1}}, "states_at_the_fermi_level_per_eV_per_atom": 0.58, "mean_states_per_eV_per_atom_in_ranges_from_the_fermi_level": {"−1.5 to 0 eV": 0.67, "−0.3 to 0 eV": 0.65, "0 to 0.3 eV": 0.74, "0 to 1.5 eV": 0.56}, "shares_at_the_fermi_level_percent": {"Y 4d": 59, "Ca 3d": 10, "Zn 3d": 1, "the rest": 30}, "states_at_the_fermi_level_per_eV_per_atom_of_its_element": {"Ca 3d": 0.45, "Y 4d": 0.91, "Zn 3d": 0.011}}, "ground_state": {"method": "r²SCAN", "program": "our DFT code", "energy_above_hull_meV_per_atom": 10, "magnetic_order": "none"}, "notes_on_the_results": {"notes": ["Within 1.5 eV of the Fermi level the density of states, per eV and atom and averaged over about 0.1 eV, is highest (1.04) at the upper end of that range. Within 1.5 eV of the Fermi level it is lowest (0.21) at +1.10 eV."]}, "run_times": {"this_property": ["Our DFT code, r²SCAN single point with density of states, 2 runs (8 atoms, 245 k-points, 1,521-point k-mesh for the density of states): 10 to 13 s each on 16 vCPUs (AMD EPYC).", "Of these, the runs added for the analysis of the shells (methods run: r²SCAN) used 2.7 vCPU-minutes.", "Of these, the runs added for the analysis of the Fermi level (methods run: r²SCAN) used 3.5 vCPU-minutes.", "A calculation may also rest on runs that weren't added for it."]}}